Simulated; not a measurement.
{"formula": "LaCr4Al8", "space_group": "I4/mmm", "property": "magnetocrystalline anisotropy and orbital moments", "method": {"name": "r²SCAN with spin–orbit coupling, in the projected form, by second variation, summed by tetrahedra, without the spins' canting", "program": "dft", "known_error": "On 20 ferromagnetic metals in our tests, given their measured structures and orders, it had the measured easy direction for 16 and the anisotropy constant within a factor of two for 10, but another order can reverse its sign. r²SCAN has no unique form for spins that can tilt. On 60 random magnets with small cells, in the DFT code but with smearing, older PAW data and coarser k-meshes, the spin–orbit part in its multicollinear form, which we trust less, differed from the projected form's by a median of 21%, and had the other sign for 6."}, "notes": ["The anisotropy is for 0 K, and includes the dipolar energy. We haven't tested the orbital moments against measurements.", "The remaining notes are on the crystal's structure and ground state.", "r²SCAN puts the magnetic metals Cr, Fe and Co too low in energy beside many of their compounds, so one that has been made can seem unstable, most of all where that element is among its competing phases.", "r²SCAN can give a metal moments that are too large, or that the real one lacks, and can choose the wrong order."], "caution": "Some of these results are doubtful; see the notes after them.", "structure": {"cell": {"a": 9.152, "c": 5.231}, "sites": [["La", "2a", 0, 0, 0], ["Cr", "8f", 0.25, 0.25, 0.25], ["Al", "8i", 0.3518, 0, 0], ["Al", "8j", 0.2708, 0.5, 0]], "relaxed_in": "r²SCAN", "starting_structure": "a calculated one from the Materials Project"}, "values": {"anisotropy_constant_MJ_per_m3": -0.31, "anisotropy_energy_meV_per_magnetic_atom": -0.11, "easy_plane_at_right_angles_to": "c", "direction_is_clear_of_the_k_point_error": true, "orbital_moments_μB": {"spins along c": {"Cr": -0.007}, "spins along a": {"Cr": -0.01}}}, "ground_state": {"method": "r²SCAN", "program": "dft", "energy_above_hull_meV_per_atom": 9, "magnetic_order": "antiferromagnetic"}, "notes_on_the_results": {"notes": ["In the calculated order, spins are opposed in all of the Cr–Cr pairs at 2.62 Å. The real crystal's pattern can be another.", "Spin–orbit coupling is added to the collinear state by second variation. In r²SCAN the spin moments within atomic spheres are Cr ±3.03 μB.", "The spins lie in the plane at right angles to c. Along c they cost 0.106 meV per magnetic atom more, so K = −0.310 MJ/m³, to within about 0.029 from the k-points and how they are summed.", "In meV per magnetic atom, the energy along a less that along c is made of −0.013 from spin–orbit coupling in second variation with smearing, +0.002 from removing the smearing and −0.094 from the dipolar fields between the atoms (without a sample's shape). Half the change in each element's spin–orbit energy is La +0.036, Cr −0.047, Al −0.002. That splits what two elements cause together equally between them, and would add up to the first part if second order were exact.", "Orbital moments are means over a site's atoms, projected on orthogonalised (Löwdin) atomic orbitals, in second variation, and positive where parallel to the atom's spin.", "The elements' parts nearly cancel, so second variation may be far off a self-consistent result.", "The dipolar part is summed over the spin density of the run without spin–orbit coupling. It leaves out each atom's field on itself, taking an atom to be all the points that lie nearest to it. With touching spheres as the atoms, it would be −0.100 meV per magnetic atom, in place of −0.094.", "In its projected form, r²SCAN sees the spin density only along the direction that is being tested, so a tilt of the spins away from that direction has no exchange field. Symmetry lets the spins cant when they lie along some of these directions. The projected form leaves out the energy of that canting, which can exceed the whole anisotropy, and reverse its sign.", "The finest k-mesh has 864 points. The directions' energies are summed on it by tetrahedra, which have no smearing but converge more slowly with the k-mesh. The density, the spin and orbital moments and the elements' shares have a Gaussian smearing of 0.1 eV. The PAW data and the cutoff, of 528 eV, are the defaults of the DFT code."]}, "run_times": {"this_property": ["r²SCAN single point (26 atoms, 108 k-points, spin-polarised): 20 s on 8 vCPUs (Intel Xeon).", "NumPy and SciPy, dipolar sum over the spin density: 12 s on 8 vCPUs (Intel Xeon).", "r²SCAN single point with force-theorem magnetic anisotropy, continued from the converged state (26 atoms, 108 k-points, 864-point k-mesh for the non-self-consistent bands, spin-polarised): 3.7 min on 8 vCPUs (Intel Xeon).", "Together these used 34 vCPU-minutes."]}}